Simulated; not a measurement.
{"material": "amorphous SiO₂/largely crystalline HfO₂ with an oxide layer of 75% Th and 25% Ge", "family": "dipole layers between amorphous silica and largely crystalline hafnia", "design": {"dopant": "Ge", "codopant": "Th", "share": 75}, "added_cations_1e14_per_cm2": {"Ge": 1.81, "Th": 5.44}, "method": "Learned potentials made this structure. NEP89 quenched the two films, and PET-MAD relaxed them, and then, with every mass set to 25 u, melted the middle of the stack at 5000 K, held it at 3200 K for 4.5 ps, cooled it to 1400 K in 9 ps and then to 100 K, and relaxed it. r²SCAN at 500 eV (PAW, Γ point, dipole correction) then relaxed it for up to 12 steps, towards 0.12 eV/Å. Atoms tagged 0 stayed where the potentials put them, and those tagged 2 moved as one body. The undoped stacks' and crystalline oxides' values were calculated beforehand in the DFT code, with the same PAW files. A threshold shift is the vacuum step of a blank, which is the same stack with a layer of HfO₂, less this stack's.", "check_against_measurements": "This method missed its check: for six elements, differences between mean shifts were 0.32 V off, where 0.25 was allowed and predicting no change gives 0.44. That supports a large change's direction, and not its size. The other quantities are unchecked. No measured shift was compared for Ge. No measured shift was compared for Th.", "limits": "There is no silicon channel, gate metal or fixed charge, and the layer was put at the interface by hand. The potentials have no explicit long-range electrostatics. PET-MAD's energies favour large dipoles more than r²SCAN's do, so it probably exaggerates differences between layers. The slab's free faces can set its gap. The melt's height is fixed by an assumed volume for each oxide, which the added thickness mostly repeats.", "note": "This is one small glass. Its step scatters from glass to glass by 0.6 to 1.2 V, depending on the layer, so only the mean of many is a prediction. A state's shares are as the DFT code divides it among the atoms, and another division would give other shares.", "zero_of_the_shifts": "The blank only adds HfO₂ to HfO₂, which should shift nothing, yet its vacuum step lies 0.26 ± 0.05 V from that of the stack with no layer, for an unknown cause. So the zero of these shifts is unsure by about that much, and those from the blank were mostly more negative than the measured ones.", "threshold_shift_of_all_cells_V": {"mean": -0.305, "standard_error": 0.062, "cells": 126, "mean_from_the_stack_with_no_layer": -0.036}, "r2SCAN": {"vacuum_step_hafnia_less_silica_eV": -1.645, "slab_gap_eV": 3.923, "highest_filled_state_shares": {"Si": 0.0, "O": 0.91, "Hf": 0.01, "Th": 0.08, "Ge": 0.0}, "lowest_empty_state_shares": {"Si": 0.0, "O": 0.44, "Hf": 0.56, "Th": 0.0, "Ge": 0.0}, "threshold_shift_V": -0.757, "largest_force_left_eV_per_angstrom": 0.055, "dopants": {"Ge": {"effective_coordination_number": 4.34, "oxygen_bond_angstrom": 1.787, "share_of_its_oxygens_on_Si": 0.29, "share_of_its_oxygens_on_Hf": 0.29}, "Th": {"effective_coordination_number": 5.63, "oxygen_bond_angstrom": 2.344, "share_of_its_oxygens_on_Si": 0.34, "share_of_its_oxygens_on_Hf": 0.59}}, "Si_O_Si_bridges": 41, "oxygens_on_one_Si": 15, "O_O_bonds": 0}, "structure_from_the_learned_potentials": {"cell_angstrom": [10.5, 10.5, 30.0], "elements": "Si O O O O O Si Si Si O O Si O O O O Si O Si O O Si Si O O O Si O O Si O O Si Si O Si O Si O O Si Si Si O O O O O Si O O O O O O O O O Si O O O Si O Si O Si O O O Si O Hf Hf Hf O O O O O O O O O O O O Hf Hf Hf O O Hf Hf Hf O Hf Hf O Hf Hf O O O O O Hf O O O Hf Hf O Hf O O O Hf O Hf O O O O O O O O Hf O O O O O O Hf Hf Hf O Hf O O O O Th Th O O O Th O O O Th O O Ge O Ge O O O O O O Th Th O", "tags": "111000101110100101011000000101000111100011001001010100101011011010010101222211222112211111121122212121211122111121112212211112222212212122211122111111111111111111111111", "positions_angstrom": [[8.596, 4.811, 11.496], [9.11, 5.004, 9.988], [3.646, 8.839, 9.532], [1.648, 9.165, 5.824], [3.771, 7.743, 5.446], [7.476, 1.032, 6.087], [3.577, 4.057, 12.24], [8.667, 5.42, 8.501], [7.091, 8.337, 13.759], [9.116, 3.525, 14.584], [4.765, 5.135, 12.291], [5.131, 8.196, 6.234], [6.363, 2.77, 16.574], [7.151, 5.95, 8.381], [3.136, 3.356, 7.39], [7.044, 8.679, 15.329], [9.757, 3.975, 6.478], [9.657, 5.428, 12.509], [4.71, 3.02, 7.362], [3.954, 0.664, 9.534], [1.682, 4.502, 9.472], [0.182, 9.459, 6.44], [2.316, 7.725, 6.143], [6.136, 0.165, 8.11], [9.752, 8.157, 6.103], [8.655, 4.036, 7.667], [6.038, 0.501, 6.55], [7.716, 0.443, 16.953], [9.465, 2.635, 5.673], [1.885, 5.707, 10.58], [4.958, 1.707, 6.424], [1.26, 6.576, 5.724], [10.224, 6.617, 6.288], [0.836, 1.252, 17.576], [3.011, 7.404, 14.307], [4.643, 1.965, 10.247], [3.404, 2.724, 16.228], [5.891, 5.716, 7.392], [1.317, 1.88, 8.691], [0.708, 3.971, 7.195], [4.954, 9.886, 9.119], [6.207, 5.545, 12.85], [0.189, 0.71, 8.85], [9.818, 6.382, 7.86], [3.688, 3.001, 11.017], [0.458, 9.828, 8.016], [9.933, 0.17, 5.725], [5.546, 1.264, 11.438], [9.016, 1.282, 6.441], [3.056, 6.694, 10.05], [6.062, 6.858, 6.218], [0.383, 0.123, 10.341], [9.345, 1.273, 8.062], [4.539, 5.926, 8.283], [5.848, 9.452, 10.412], [2.402, 7.455, 7.753], [8.628, 8.066, 13.278], [9.585, 5.311, 5.55], [7.885, 3.21, 13.621], [0.843, 6.902, 11.129], [4.741, 8.423, 7.804], [4.494, 0.764, 18.384], [2.604, 2.727, 14.811], [5.104, 2.772, 8.906], [5.377, 10.142, 11.833], [5.697, 9.625, 5.727], [1.774, 3.389, 8.26], [2.232, 4.914, 11.967], [5.662, 4.224, 6.792], [6.75, 4.368, 13.852], [3.788, 7.325, 8.56], [3.81, 9.808, 12.296], [4.467, 4.502, 24.114], [7.967, 9.754, 24.132], [6.216, 1.837, 23.017], [7.967, 0.722, 22.739], [10.496, 2.306, 16.666], [6.878, 9.679, 19.442], [6.218, 8.46, 24.501], [4.468, 3.249, 22.529], [7.97, 8.504, 22.546], [3.886, 8.682, 16.569], [9.747, 2.165, 20.863], [6.214, 5.649, 24.546], [6.213, 0.403, 24.553], [5.231, 0.628, 15.88], [1.337, 8.132, 16.438], [10.332, 7.118, 13.214], [2.482, 8.948, 18.018], [4.601, 6.977, 19.975], [2.641, 7.093, 20.888], [4.467, 0.721, 22.732], [1.491, 5.993, 19.551], [1.15, 2.865, 20.363], [4.466, 9.756, 24.129], [0.966, 0.723, 22.732], [0.966, 4.503, 24.119], [8.614, 4.242, 20.614], [4.469, 8.501, 22.545], [4.235, 0.193, 20.25], [7.965, 4.501, 24.117], [0.855, 5.545, 17.568], [2.716, 0.406, 24.55], [1.602, 2.246, 18.604], [8.004, 5.839, 19.721], [10.294, 0.362, 18.448], [2.718, 7.092, 23.026], [9.713, 3.21, 24.492], [8.829, 5.34, 16.906], [10.43, 6.39, 15.081], [4.458, 3.398, 20.336], [0.539, 9.02, 20.584], [9.72, 8.462, 24.502], [8.017, 7.933, 20.06], [0.022, 4.57, 20.085], [8.601, 8.018, 18.063], [7.967, 5.977, 22.734], [9.716, 1.84, 23.021], [5.388, 5.086, 20.138], [9.718, 7.093, 23.027], [2.718, 5.65, 24.547], [9.889, 7.26, 20.921], [7.352, 1.715, 14.067], [6.256, 7.461, 20.995], [2.943, 1.839, 20.911], [2.718, 3.21, 24.484], [0.962, 3.25, 22.535], [9.718, 0.405, 24.554], [2.717, 1.839, 23.015], [7.966, 3.25, 22.532], [4.773, 3.342, 18.385], [9.716, 5.65, 24.547], [0.968, 5.974, 22.733], [6.179, 6.998, 13.531], [0.967, 8.5, 22.545], [10.105, 7.096, 17.045], [0.967, 9.757, 24.128], [6.217, 7.092, 23.025], [6.215, 3.208, 24.486], [10.27, 4.168, 15.974], [5.706, 1.706, 20.764], [0.801, 7.92, 18.885], [4.468, 5.975, 22.728], [2.717, 8.462, 24.499], [2.665, 9.555, 14.644], [6.628, 4.954, 17.78], [4.306, 8.9, 19.286], [1.905, 0.154, 16.975], [2.597, 4.367, 20.217], [3.014, 6.1, 15.99], [2.111, 1.253, 14.415], [3.105, 6.668, 18.393], [8.303, 3.28, 12.038], [6.101, 9.052, 17.293], [7.791, 3.215, 19.212], [1.627, 4.04, 15.099], [6.878, 1.314, 15.684], [5.962, 7.075, 18.392], [4.712, 2.052, 17.132], [9.241, 9.718, 20.528], [2.207, 10.01, 19.942], [1.066, 8.85, 13.038], [5.031, 5.538, 16.328], [3.588, 3.283, 13.641], [6.391, 9.594, 12.964], [8.298, 0.896, 19.231], [1.891, 9.043, 10.947], [7.189, 5.612, 11.564]]}, "structure_after_r2SCAN": {"cell_angstrom": [10.5, 10.5, 30.0], "elements": "Si O O O O O Si Si Si O O Si O O O O Si O Si O O Si Si O O O Si O O Si O O Si Si O Si O Si O O Si Si Si O O O O O Si O O O O O O O O O Si O O O Si O Si O Si O O O Si O Hf Hf Hf O O O O O O O O O O O O Hf Hf Hf O O Hf Hf Hf O Hf Hf O Hf Hf O O O O O Hf O O O Hf Hf O Hf O O O Hf O Hf O O O O O O O O Hf O O O O O O Hf Hf Hf O Hf O O O O Th Th O O O Th O O O Th O O Ge O Ge O O O O O O Th Th O", "tags": "111000101110100101011000000101000111100011001001010100101011011010010101222211222112211111121122212121211122111121112212211112222212212122211122111111111111111111111111", "positions_angstrom": [[8.632, 4.834, 11.441], [9.194, 5.008, 9.954], [3.716, 8.797, 9.572], [1.648, 9.165, 5.824], [3.771, 7.743, 5.446], [7.476, 1.032, 6.087], [3.562, 4.097, 12.147], [8.667, 5.42, 8.501], [7.079, 8.34, 13.669], [9.031, 3.637, 14.562], [4.763, 5.16, 12.046], [5.131, 8.196, 6.234], [6.385, 2.907, 16.439], [7.151, 5.95, 8.381], [3.136, 3.356, 7.39], [7.044, 8.574, 15.258], [9.757, 3.975, 6.478], [9.627, 5.477, 12.501], [4.71, 3.02, 7.362], [3.947, 0.643, 9.509], [1.666, 4.508, 9.455], [0.182, 9.459, 6.44], [2.316, 7.725, 6.143], [6.136, 0.165, 8.11], [9.752, 8.157, 6.103], [8.655, 4.036, 7.667], [6.038, 0.501, 6.55], [7.727, 0.554, 16.835], [9.465, 2.635, 5.673], [1.842, 5.722, 10.545], [4.958, 1.707, 6.424], [1.26, 6.576, 5.724], [10.224, 6.617, 6.288], [0.899, 1.393, 17.456], [3.078, 7.485, 14.229], [4.602, 1.964, 10.227], [3.395, 2.879, 16.145], [5.891, 5.716, 7.392], [1.317, 1.88, 8.691], [0.708, 3.971, 7.195], [4.982, 9.878, 9.124], [6.189, 5.569, 12.654], [0.189, 0.71, 8.85], [9.818, 6.382, 7.86], [3.597, 2.97, 10.976], [0.458, 9.828, 8.016], [9.933, 0.17, 5.725], [5.524, 1.31, 11.422], [9.016, 1.282, 6.441], [3.016, 6.698, 10.023], [6.062, 6.858, 6.218], [0.362, 0.134, 10.34], [9.345, 1.273, 8.062], [4.539, 5.926, 8.283], [5.894, 9.5, 10.423], [2.402, 7.455, 7.753], [8.615, 8.126, 13.165], [9.585, 5.311, 5.55], [7.875, 3.266, 13.524], [0.798, 6.922, 11.074], [4.741, 8.423, 7.804], [4.542, 0.911, 18.268], [2.615, 2.846, 14.71], [5.104, 2.772, 8.906], [5.383, 10.192, 11.825], [5.697, 9.625, 5.727], [1.774, 3.389, 8.26], [2.199, 4.942, 11.934], [5.662, 4.224, 6.792], [6.692, 4.387, 13.666], [3.788, 7.325, 8.56], [3.815, 9.86, 12.258], [4.566, 4.646, 23.988], [8.066, 9.898, 24.006], [6.315, 1.981, 22.891], [8.066, 0.866, 22.614], [10.558, 2.439, 16.542], [6.911, 9.83, 19.33], [6.317, 8.604, 24.375], [4.567, 3.393, 22.403], [8.069, 8.648, 22.42], [3.937, 8.821, 16.456], [9.837, 2.29, 20.742], [6.313, 5.793, 24.42], [6.312, 0.547, 24.427], [5.243, 0.772, 15.757], [1.404, 8.258, 16.32], [10.322, 7.188, 13.13], [2.545, 9.087, 17.912], [4.684, 7.106, 19.858], [2.73, 7.217, 20.773], [4.566, 0.865, 22.606], [1.576, 6.11, 19.433], [1.24, 2.99, 20.234], [4.565, 9.9, 24.003], [1.065, 0.867, 22.606], [1.065, 4.647, 23.993], [8.7, 4.375, 20.479], [4.568, 8.645, 22.419], [4.347, 0.32, 20.121], [8.064, 4.645, 23.991], [0.918, 5.666, 17.463], [2.816, 0.55, 24.424], [1.679, 2.39, 18.471], [8.093, 5.974, 19.621], [10.361, 0.516, 18.339], [2.817, 7.236, 22.9], [9.812, 3.354, 24.366], [8.882, 5.487, 16.82], [10.47, 6.493, 14.991], [4.541, 3.536, 20.212], [0.613, 9.152, 20.453], [9.819, 8.606, 24.376], [8.082, 8.062, 19.921], [0.109, 4.693, 19.959], [8.7, 8.175, 17.959], [8.066, 6.121, 22.608], [9.815, 1.984, 22.895], [5.471, 5.214, 20.021], [9.817, 7.237, 22.901], [2.817, 5.794, 24.421], [9.988, 7.392, 20.796], [7.376, 1.762, 13.952], [6.335, 7.594, 20.887], [3.042, 1.962, 20.782], [2.817, 3.354, 24.358], [1.061, 3.394, 22.409], [9.817, 0.549, 24.428], [2.816, 1.983, 22.889], [8.065, 3.394, 22.406], [4.827, 3.481, 18.262], [9.815, 5.794, 24.421], [1.067, 6.118, 22.607], [6.167, 7.03, 13.322], [1.066, 8.644, 22.419], [10.174, 7.228, 16.951], [1.066, 9.901, 24.002], [6.316, 7.236, 22.899], [6.314, 3.352, 24.36], [10.288, 4.303, 15.852], [5.823, 1.845, 20.637], [0.89, 8.045, 18.769], [4.567, 6.119, 22.602], [2.816, 8.606, 24.373], [2.674, 9.636, 14.552], [6.704, 5.099, 17.651], [4.374, 9.024, 19.161], [1.966, 0.287, 16.872], [2.682, 4.486, 20.095], [3.078, 6.189, 15.907], [2.128, 1.383, 14.299], [3.198, 6.768, 18.284], [8.363, 3.302, 11.967], [6.117, 9.17, 17.172], [7.881, 3.351, 19.079], [1.631, 4.158, 14.96], [6.896, 1.444, 15.579], [6.087, 7.226, 18.319], [4.735, 2.2, 17.006], [9.312, 9.847, 20.394], [2.29, 10.136, 19.829], [1.076, 8.892, 12.969], [5.132, 5.698, 16.221], [3.655, 3.421, 13.594], [6.378, 9.659, 12.979], [8.354, 1.026, 19.127], [1.884, 9.05, 10.883], [7.213, 5.614, 11.404]]}, "run_times": ["melt and quench of 2 cells with the learned potential PET-MAD, 64 runs (168 atoms): 3,576 to 6,918 s each on 4 vCPUs (AMD EPYC, Intel Xeon).", "r²SCAN relaxation, 127 runs (168 atoms): 183 to 1,219 s each on 16 vCPUs (AMD EPYC, Intel Xeon).", "HSE06 single point, 4 runs (168 atoms): 518 to 1,259 s each on 16 vCPUs (AMD EPYC, Intel Xeon)."]}